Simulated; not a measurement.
{"title": "Selective deposition: the packing of a layer of phenol on bare Cu(111)", "series": [{"series": "Selective deposition: a layer of phenol on each surface", "what_changes": "the surface"}, {"series": "Selective deposition: a layer of each inhibitor on bare Cu(111)", "what_changes": "the inhibitor"}], "layer": "a layer of C₆H₅O from phenol, held by O–Cu bonds", "equation": "phenol → C₆H₅O* + ½ H₂", "notation": "A star marks what is bound to the surface.", "method": {"slab": "The slab was cut from the bulk crystal, with 4 atomic layers. The lowest 2 are held at the bulk's places. Its pattern was then repeated in a wider cell. For this record DFT relaxed all but the 54 held atoms of the slab's 108 (Cu₁₀₈), in a periodic cell of 13.08 by 13.08 Å at 120° (1.48 nm²) that is 25 Å high.", "dft": "Plane-wave PAW DFT, with a cutoff of 540 eV (around which the plane waves fade out), a 2×2 mesh of k-points shifted from Γ by 0.5 and 0.5 of a step, Gaussian smearing of 0.2 eV and a dipole correction. Each gas is one molecule in a box, at the same cutoff. Structures were converged on r²SCAN+rVV10's own forces, nearly always to 0.04 eV/Å, and to 0.1 unless a doubt says otherwise, by our optimiser, in which a learned potential only chooses the next point. Each energy is then a single point with a search for lower electronic states, magnetic ones included. The values in optB88-vdW, rev-vdW-DF2 and RPBE are such single points on r²SCAN+rVV10's structures, and not those methods' own minima or saddles. RPBE has no dispersion term, so can put a state that dispersion binds, as it does a large adsorbed molecule, far too high.", "form": "Its form is the product of a first reaction on the clean face: scission of its O–H bond. The hydrogen that it leaves on the face is taken to go as H₂, with no barrier calculated. The fragment may well go on to lose more, which this layer leaves out.", "search": "Molecules were added one at a time, from 789 starts in all, which the potential PET-MAD (PET-MAD-S 1.6, learned from r²SCAN without spin), with D3(BJ) added, relaxed and ranked. The molecules could change their sites, and evenly spaced starts were tried too. The best were also annealed from 450 K with a second learned potential. At each listed coverage DFT took a few steps from the best few of each search, and relaxed the lowest. A lower packing may exist."}, "known_errors": ["This method's transition states missed our check against measurements: r²SCAN+rVV10 put 18 of 19, mostly of small molecules on silicon and metals, lower against the gas than experiments do, and was off by 0.38 eV on average (76% of their mean size, or 3.7 decades in a rate at 250 °C), and rev-vdW-DF2 by 0.30 eV (59%). A second check judged r²SCAN+rVV10's mean errors by pass marks that we fixed beforehand. Its measurements are mostly of small molecules, and its desorptions mostly of weakly bound ones, near 200 K. The 55 free-energy barriers to desorption from metals were 22% off, mostly too high, which passes, but is no better than guessing one value for all (rev-vdW-DF2 was 30% off, mostly too low, and misses). Without Au and Ag r²SCAN+rVV10's error is 32%, which would miss. The 31 on bare oxides and graphite were 18% off, which passes (rev-vdW-DF2 was 29% off, and misses). The 20 prefactors of desorption were 1.5 decades off, mostly too high, which only just passes, but is no better than guessing one value for all. The 16 free-energy barriers to a first reaction on metals were 26% off, mostly too low, which misses (rev-vdW-DF2 was 26% off, mostly too low, and misses). The 14 free-energy barriers to a layer's decomposition on metals were 51% off, mostly too high, which misses, and is no better than guessing one value for all (rev-vdW-DF2 was 50% off, and misses). The worst was four times too high, in a perfect layer that left its fragments no free site, and 3 more layers gave no value. The 10 chances that a precursor reacts at a collision were 4.2 decades off, too high in 8, which misses, and is no better than guessing one value for all (rev-vdW-DF2 was 4.0 decades off, too high in 8, and misses). About half of those references are our estimates from the dose that saturates a face, whereas the calculation is for its best site. The 12 chances that H₂ or CH₄ reacts at a collision with a metal were 1.6 decades off, too high in 12, which passes (rev-vdW-DF2 was 1.0 decades off, too high in 10, and passes). The 43 full layers' densities were 27% off, which misses. On metals the outcome was right for 42 of 43 molecules that react on heating, and 18 of 27 that leave whole, which misses. Another 5 of its slowest cases hadn't ended. No rate was checked for a precursor of Mo, Ru or Hf, on a native oxide, or for any precursor on a layer.", "Of 30 random early layers that were searched again, twice as hard and from another seed, 28 (nine on conductors) were compared in r²SCAN+rVV10, as the other two had since been given another form. The full layer's count changed in 10 (36%), by one molecule in seven and by two in three, so its density is rough. At the same coverage the mean energy of adding moved by 0.05 eV on average (4% of its mean size), either way. The first molecule's moved by over 0.1 eV in five, and by 0.69 eV (32%) at most.", "Every molecule takes one form, that of the first on the clean face, and counts only if it lies about as close to the face as that. Later reactions, such as further bonds to the face or cross-links, are left out, as are the barriers to adding each molecule. The cell holds a whole number of molecules, so the density comes in steps of 0.67 per nm². A real layer has disorder and gaps that so small a cell can't show.", "Energies are electronic ones, extrapolated to no smearing, with no zero-point, thermal or entropy terms and no spin–orbit coupling. They hold for this slab and coverage, and the slab's size wasn't varied for this case.", "These are calculated steps on ideal slabs, and no forecast of whether or where a film grows, even where the methods agree. A rule that we built on such steps called 22 of 50 published cases of selective deposition rightly (44%), where always saying “no selectivity” gets 25."], "coverages": {"about": "An energy of adding is the equation's, for each molecule that was added since the row before, and is negative where that is favourable. Heights are those of each molecule's top atom above the clean face's four highest heavy atoms. The hidden share and the widest opening (a circle's diameter) are of the molecules' van der Waals spheres, seen from straight above. The spacing is the mean distance to the nearest molecule's foot. Charges are Bader's, for each molecule's largest fragment. All but the energies are r²SCAN+rVV10's.", "in_order": [{"molecules": 0, "per_nm2": 0.0, "dipole_e_Å": 0.01, "work_function_eV": 4.95}, {"molecules": 1, "per_nm2": 0.7, "energy_of_adding_eV": {"r²SCAN+rVV10": -0.79, "rev-vdW-DF2": -0.28, "optB88-vdW": -0.31, "RPBE": 1.32}, "bonds_to_the_face": {"O–Cu": {"for_each_molecule": 1.0, "mean_Å": 1.99}, "C–Cu": {"for_each_molecule": 3.0, "mean_Å": 2.24}}, "heights_Å": [2.6], "spacing_Å": 13.1, "hidden_share": 0.25, "widest_opening_Å": 8.2, "charge_e": -0.59, "dipole_e_Å": 0.38, "work_function_eV": 4.5}, {"molecules": 2, "per_nm2": 1.3, "bonds_to_the_face": {"O–Cu": {"for_each_molecule": 1.0, "mean_Å": 2.02}, "C–Cu": {"for_each_molecule": 3.0, "mean_Å": 2.28}}, "heights_Å": [2.6, 2.6], "spacing_Å": 6.8, "hidden_share": 0.49, "widest_opening_Å": 6.7, "charge_e": -0.59, "dipole_e_Å": 0.64, "work_function_eV": 4.21}, {"molecules": 3, "per_nm2": 2.0, "bonds_to_the_face": {"O–Cu": {"for_each_molecule": 1.0, "mean_Å": 2.04}, "C–Cu": {"for_each_molecule": 3.0, "mean_Å": 2.29}}, "heights_Å": [2.6, 2.6, 2.6], "spacing_Å": 6.3, "hidden_share": 0.74, "widest_opening_Å": 3.2, "charge_e": -0.62, "dipole_e_Å": 0.79, "work_function_eV": 4.02}, {"molecules": 4, "per_nm2": 2.7, "bonds_to_the_face": {"O–Cu": {"for_each_molecule": 1.5, "mean_Å": 2.07}, "C–Cu": {"for_each_molecule": 2.2, "mean_Å": 2.29}}, "heights_Å": [2.6, 2.6, 2.6, 6.6], "spacing_Å": 5.1, "hidden_share": 0.86, "widest_opening_Å": 2.5, "charge_e": -0.63, "dipole_e_Å": 0.82, "work_function_eV": 3.97}, {"molecules": 5, "per_nm2": 3.4, "bonds_to_the_face": {"O–Cu": {"for_each_molecule": 2.6, "mean_Å": 2.06}, "C–Cu": {"for_each_molecule": 0.2, "mean_Å": 2.36}}, "heights_Å": [3.6, 3.6, 6.5, 6.6, 6.6], "spacing_Å": 4.5, "hidden_share": 0.89, "widest_opening_Å": 1.2, "charge_e": -0.64, "dipole_e_Å": 0.78, "work_function_eV": 4.01}, {"molecules": 6, "per_nm2": 4.0, "bonds_to_the_face": {"O–Cu": {"for_each_molecule": 2.3, "mean_Å": 2.05}, "C–Cu": {"for_each_molecule": 0.3, "mean_Å": 2.23}}, "heights_Å": [2.7, 4.3, 5.9, 6.3, 6.5, 6.6], "spacing_Å": 3.8, "hidden_share": 0.97, "widest_opening_Å": 0.8, "charge_e": -0.63, "dipole_e_Å": 0.75, "work_function_eV": 4.04}, {"molecules": 7, "per_nm2": 4.7, "is": "the full layer", "bonds_to_the_face": {"O–Cu": {"for_each_molecule": 3.0, "mean_Å": 2.04}}, "heights_Å": [6.5, 6.5, 6.6, 6.6, 6.6, 6.6, 6.6], "spacing_Å": 4.2, "hidden_share": 0.94, "widest_opening_Å": 1.5, "charge_e": -0.63, "dipole_e_Å": 0.76, "work_function_eV": 4.02}, {"molecules": 8, "per_nm2": 5.4, "is": "one more than the full layer", "bonds_to_the_face": {"O–Cu": {"for_each_molecule": 3.0, "mean_Å": 2.06}}, "heights_Å": [6.4, 6.4, 6.5, 6.5, 6.6, 6.6, 6.6, 6.6], "spacing_Å": 3.8, "hidden_share": 1.0, "widest_opening_Å": 0.2, "charge_e": -0.63, "dipole_e_Å": 0.79, "work_function_eV": 3.98}]}, "full_layer": {"criterion": "By our own criterion the layer is full once further molecules would each gain over 0.5 eV less than the first, on average. That is the least limit that we use.", "molecules": 7, "per_nm2": 4.7, "count_by_each_method_among_the_listed_coverages": {"r²SCAN+rVV10": 7, "rev-vdW-DF2": 7, "optB88-vdW": 8, "RPBE": 7}}, "values": [{"quantity": "the energy of adding the first molecule", "eV": {"r²SCAN+rVV10": -0.79, "rev-vdW-DF2": -0.28, "optB88-vdW": -0.31, "RPBE": 1.32}, "agreement": "The slab's 3 methods with dispersion agree on the sign, and span 0.51 eV, or 65% of r²SCAN+rVV10's value. RPBE, without dispersion, has the opposite sign to r²SCAN+rVV10."}, {"quantity": "the mean energy of adding a molecule, up to the full layer", "eV": {"r²SCAN+rVV10": -0.72, "rev-vdW-DF2": -0.41, "optB88-vdW": -0.62, "RPBE": 0.9}, "agreement": "The slab's 3 methods with dispersion agree on the sign, and span 0.31 eV, or 43% of r²SCAN+rVV10's value. RPBE, without dispersion, has the opposite sign to r²SCAN+rVV10."}], "notes": ["On a 3×3 mesh of k-points, r²SCAN+rVV10 moves the first molecule's energy by -0.01 eV (2%).", "On a 3×3 mesh of k-points, r²SCAN+rVV10 moves the full layer's mean energy by -0.01 eV (1%)."], "structure": {"about": "The full layer as r²SCAN+rVV10 relaxed it, in Å, without the hydrogens on carbon. The vacuum lies along +z.", "cell_in_the_plane": [[13.08, 0.0], [-6.54, 11.33]], "molecules": ["O 6.54 1.20 13.58; C 6.50 0.98 14.92; C 6.38 2.05 15.80; C 6.39 1.82 17.17; C 6.53 0.53 17.67; C 6.63 -0.54 16.79; C 6.62 -0.32 15.41", "O 14.58 0.02 13.56; C 14.75 0.05 14.91; C 13.74 0.56 15.73; C 13.95 0.62 17.10; C 15.15 0.18 17.66; C 16.15 -0.32 16.84; C 15.96 -0.39 15.47", "O 3.66 3.78 13.54; C 3.79 4.11 14.86; C 4.58 5.19 15.23; C 4.75 5.51 16.57; C 4.11 4.75 17.55; C 3.30 3.68 17.17; C 3.13 3.36 15.83", "O 3.65 8.77 13.57; C 3.75 8.78 14.92; C 4.92 9.23 15.53; C 5.03 9.23 16.91; C 3.97 8.78 17.70; C 2.80 8.35 17.09; C 2.68 8.35 15.71", "O 7.98 6.30 13.54; C 8.08 6.32 14.89; C 8.03 7.54 15.58; C 8.14 7.55 16.96; C 8.28 6.36 17.67; C 8.34 5.15 16.98; C 8.24 5.13 15.60", "O -0.73 6.33 13.54; C -0.65 6.44 14.89; C -1.52 7.30 15.57; C -1.44 7.40 16.95; C -0.51 6.65 17.66; C 0.36 5.81 16.98; C 0.29 5.70 15.60", "O -2.94 2.43 13.51; C -2.78 2.24 14.85; C -3.28 1.08 15.45; C -3.15 0.91 16.82; C -2.50 1.87 17.59; C -1.98 3.01 16.98; C -2.12 3.19 15.61"], "atoms_of_the_face_that_they_are_bonded_to": "Cu -1.46 4.99 12.14; Cu -1.41 2.50 12.16; Cu 2.88 5.05 12.14; Cu 0.68 1.29 12.18; Cu 2.87 2.48 12.17; Cu 5.11 3.79 12.13; Cu 7.24 4.99 12.17; Cu -5.83 10.04 12.16; Cu 2.96 -0.04 12.15; Cu 5.05 1.22 12.14; Cu 7.26 2.53 12.17; Cu 9.42 3.79 12.15; Cu 7.25 -0.07 12.15; Cu 9.42 1.18 12.12; Cu -3.60 6.30 12.13; Cu -1.48 7.61 12.16; Cu 2.88 10.07 12.16; Cu 0.76 6.28 12.15; Cu 2.87 7.51 12.18; Cu 5.12 8.81 12.16; Cu 7.25 7.59 12.17"}, "run_times": ["search for a layer's packing with the learned potential PET-MAD and D3(BJ), 9 runs (120 to 216 atoms): 443 to 1,153 s each on 32 vCPUs (AMD EPYC).", "r²SCAN+rVV10 relaxation, with the learned potential PET-MAD choosing the steps, 3 runs (108 to 180 atoms): 193 to 528 s each on 16 vCPUs (AMD EPYC, Intel Xeon).", "r²SCAN+rVV10 single point, with a search for lower electronic states, 12 runs (108 to 216 atoms): 1,030 to 4,220 s each on 16 vCPUs (AMD EPYC, Intel Xeon).", "anneals by molecular dynamics, and relaxations with a learned potential, and not DFT, 9 runs (120 to 216 atoms): 145 to 260 s each on one shared H100.", "r²SCAN+rVV10 start of a relaxation, with the learned potential PET-MAD choosing the steps, 45 runs (120 to 216 atoms): 161 to 1,939 s each on 16 vCPUs (AMD EPYC, Intel Xeon).", "r²SCAN+rVV10 relaxation of a molecule in the DFT code, with the learned potential PET-MAD choosing the steps, 2 runs (2 to 13 atoms): 11 to 48 s each on 8 vCPUs (AMD EPYC).", "r²SCAN+rVV10 single point of a molecule in the DFT code, with a search for lower electronic states, 2 runs (2 to 13 atoms): 20 to 70 s each on 8 vCPUs (AMD EPYC).", "search for a layer's weakest molecule with the learned potential PET-MAD and D3(BJ) (192 atoms): 183 s on 16 vCPUs (AMD EPYC).", "rev-vdW-DF2 single point, with a search for lower electronic states, 10 runs (108 to 204 atoms): 419 to 1,673 s each on 16 vCPUs (AMD EPYC, Intel Xeon).", "optB88-vdW single point, with a search for lower electronic states, 10 runs (108 to 204 atoms): 692 to 1,909 s each on 16 vCPUs (Intel Xeon).", "RPBE single point, with a search for lower electronic states, 10 runs (108 to 204 atoms): 511 to 1,708 s each on 16 vCPUs (AMD EPYC, Intel Xeon).", "rev-vdW-DF2 single point of a molecule in the DFT code, with a search for lower electronic states, 2 runs (2 to 13 atoms): 18 to 20 s each on 8 vCPUs (AMD EPYC).", "optB88-vdW single point of a molecule in the DFT code, with a search for lower electronic states, 2 runs (2 to 13 atoms): 16 to 20 s each on 8 vCPUs (AMD EPYC).", "RPBE single point of a molecule in the DFT code, with a search for lower electronic states, 2 runs (2 to 13 atoms): 9 to 20 s each on 8 vCPUs (AMD EPYC, Intel Xeon).", "r²SCAN+rVV10 single point, with a search for lower electronic states, 3 runs (108 to 192 atoms): 775 to 1,572 s each on 32 vCPUs (AMD EPYC, Intel Xeon)."]}